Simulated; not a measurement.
{"formula": "Li2SeCl6", "space_group": "R-3", "property": "orbital make-up of the electronic states", "method": {"name": "r²SCAN+rVV10, with Löwdin's projections of the states", "program": "our DFT code", "known_error": "In our tests on 61 crystals, our DFT code and VASP agreed within 0.05 eV on a centre and 1 point on a share nine times in ten, but another choice of orbitals often changes a share by 10 to 60% of itself, and typically moves a centre by 0.1 eV, or by 0.3 for an early metal's d and 0.7 for a metal's p."}, "notes": ["Our DFT code projects the states on free atoms' orbitals, made orthogonal by Löwdin's method, and our own script averages over energy, so counts and shares are approximate.", "A shell's centre is the mean energy of the middle 80% of its filled states, over all its element's atoms, and its marks are the means around their 10% and 90% points. Its count includes its share of the bonds, so a formally empty shell has one too.", "Energies are from the valence-band top, and states are counted down to −17 eV. A shell may have gaps between its marks, so its centre is a mean and needn't be a level. Weight in a distant band can pull a mark far out, and the centre too.", "The shares of the highest filled and the lowest empty state are means over any states that are degenerate with them. Those within 0.3 eV can differ, since a flatter band nearby can outweigh that state.", "The rest of the states lies in shells that aren't named, such as most elements' outer s, or in no orbital, as between the atoms. Most metals' empty p shells aren't projected on, so their neighbours' counts and shares take in part of that weight.", "These states are calculated without spin–orbit coupling, which would split Se 4p.", "The remaining notes are on the crystal's structure and ground state.", "The gap of a halide in r²SCAN+rVV10 is typically 25 to 35% too narrow, by our tests."], "values": {"filled_shells": {"Se 4p": {"electrons_per_atom": 3.0, "centre_eV": null, "lower_mark_eV": null, "upper_mark_eV": -4.4}, "Cl 3p": {"electrons_per_atom": 5.4, "centre_eV": -1.58, "lower_mark_eV": -4.0, "upper_mark_eV": -0.5}}, "shares_within_0.3_eV_of_the_valence_band_top_percent": {"Cl 3p": 87, "the rest": 13}, "shares_within_0.3_eV_of_the_conduction_band_bottom_percent": {"Se 4p": 47, "Cl 3p": 46, "the rest": 7}, "shares_of_the_highest_filled_state_percent": {"Cl 3p": 88, "the rest": 12}, "shares_of_the_lowest_empty_state_percent": {"Se 4p": 47, "Cl 3p": 46, "the rest": 7}}, "structure": {"cell": {"a": 6.22, "c": 17.379}, "sites": [["Li", "6c", 0, 0, 0.3322], ["Se", "3a", 0, 0, 0], ["Cl", "18f", -0.0032, 0.3173, 0.9204]], "relaxed_in": "r²SCAN+rVV10", "starting_structure": "a calculated one, made by putting other elements into a structure from the Materials Project or the Crystallography Open Database and relaxing it with the learned potential PET-OMat"}, "ground_state": {"method": "r²SCAN+rVV10", "program": "our DFT code", "energy_above_hull_meV_per_atom": 15, "magnetic_order": "none"}, "notes_on_the_results": {"notes": ["Part of Se 4p lies far down, among the s bands, which pull its lower mark down to −13.9 eV, and can pull its centre too, which comes out at −5.65 eV, so neither is given as a value."]}, "run_times": {"this_property": ["Our DFT code, r²SCAN+rVV10 single point with density of states (9 atoms, 5×5×5 k-mesh, 11×11×11 k-mesh for the density of states): 16 s on 16 vCPUs (Intel Xeon)."]}}